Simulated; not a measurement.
{"formula": "BaDy2CuO5", "space_group": "Pnma", "property": "relaxed structure and ground state", "method": {"name": "HSEsol", "program": "our DFT code", "in_general": "The crystal is relaxed with density functional theory in our DFT code, a plane-wave PAW code, using HSEsol, a hybrid of PBEsol with a quarter of exact exchange at short range, with spin. DFT starts from a learned potential's guess (PET-MAD or PET-OMat) where that lies near the starting structure, and from the starting structure too where the guess goes far. A few collinear magnetic orders are tried wherever a moment survives, and the relaxation keeps the starting symmetry unless such an order lowers it. All this is at 0 K, for perfectly ordered crystals, without zero-point energy, spin–orbit coupling, a Hubbard U or long-range dispersion forces. Here r²SCAN relaxes each crystal first and searches its magnetic orders. HSEsol then relaxes it again on a coarser k-mesh, and its energy is corrected to the usual mesh by the change that r²SCAN shows between the two. In HSE06, where we tested it, that leaves an error of about 2 meV per atom in an insulator, and up to 20 in a metal. Where both functionals give a crystal no moments and a gap of over 0.15 eV, and r²SCAN shows that the coarser mesh displaces its structure, that is corrected in the same way.", "caveats": ["Holding 4f in the core can leave false steps in formation energy against La and Lu, which keep it in the valence. We haven't measured them in HSEsol. A frozen 4f shell overstates the lanthanides' contraction. In our r²SCAN tests against measured cells, insulators' volumes were typically 2% too large with Pr or Nd and 1 to 2% too small with Dy to Tm, against 0.5% too large with Y, La or Lu.", "HSEsol keeps HSE06's screening length, which HSE06's authors chose partly by its agreement with 13 solids' measured band gaps, and this crystal may have been among them.", "Our PAW files hold the 4f electrons of Dy in the core, as those of a trivalent ion, so its 4f moments and levels are left out unless a method treats that shell by name."]}, "notes": ["Dy is calculated as trivalent, with its 4f electrons held in the core, so their moment and levels are left out. Its PAW file is pslibrary's, regenerated by Quantum ESPRESSO 7.5's atomic code with an added f projector that was set by agreement with VASP.", "Holding 4f in the core can leave false steps in formation energy against La and Lu, which keep it in the valence. We haven't measured them in HSEsol. A frozen 4f shell overstates the lanthanides' contraction. In our r²SCAN tests against measured cells, insulators' volumes were typically 2% too large with Pr or Nd and 1 to 2% too small with Dy to Tm, against 0.5% too large with Y, La or Lu."], "structure": {"cell": {"a": 12.027, "b": 5.596, "c": 7.065}, "sites": [["Ba", "4c", 0.0953, 0.25, 0.0691], ["Dy", "4c", 0.2116, 0.25, 0.6157], ["Dy", "4c", 0.4258, 0.25, 0.8968], ["Cu", "4c", 0.3399, 0.25, 0.2862], ["O", "4c", 0.4001, 0.25, 0.5802], ["O", "8d", 0.0675, 0.5075, 0.6652], ["O", "8d", 0.2276, 0.0048, 0.3553]], "relaxed_in": "HSEsol", "starting_structure": "a measured one from the Crystallography Open Database", "before_relaxation": {"space_group": "Pnma", "cell": {"a": 12.248, "b": 5.66, "c": 7.173}, "sites": [["Ba", "4c", 0.0955, 0.25, 0.0704], ["Dy", "4c", 0.2111, 0.25, 0.6158], ["Dy", "4c", 0.4259, 0.25, 0.8961], ["Cu", "4c", 0.3406, 0.25, 0.285], ["O", "4c", 0.4005, 0.25, 0.5683], ["O", "8d", 0.0643, 0.5044, 0.6628], ["O", "8d", 0.2338, 0.0038, 0.3352]]}}, "values": {"volume_Å3_per_atom": 13.21, "density_g_per_cm3": 8.46, "formation_energy_eV_per_atom": -2.943, "band_gap_eV": 3.68, "least_direct_gap_eV": 3.68, "magnetic_order_without_4f_moments": "antiferromagnetic", "net_spin_moment_without_4f_moments_μB_per_formula_unit": 0.0, "largest_atomic_spin_moment_without_4f_moments_μB": 0.7}, "measured": ["Measured at an unlisted temperature: a = 12.248 Å, b = 5.660 Å and c = 7.173 Å (Kan et al., Journal of the European Ceramic Society 21, 2593, 2001; COD 1526528). The relaxed volume is 4.4% smaller. In the measured cell, the relaxed fractional coordinates put every atom within 0.17 Å of its measured place."], "notes_on_the_results": {"notes": ["Relaxed BaDy₂CuO₅: space group Pnma, 36 atoms in the primitive cell, 13.21 Å³ per atom, 8.46 g/cm³", "Neighbours: Ba has 11 O at 2.57 to 3.21 Å. Dy1 has 7 O (3 at 2.28, 2 at 2.30 and 2 at 2.33 Å). Dy2 has 7 O at 2.26 to 2.35 Å and 1 Cu at 2.94 Å. Cu has 5 O (2 at 1.95, 2 at 1.99 and 1 at 2.20 Å) and 2 Dy at 2.79 and 2.94 Å [CuO₅ square pyramid]. O1 has 1 Cu at 2.20 Å, 2 Dy at 2.26 and 2.28 Å and 3 Ba (1 at 2.57 and 2 at 2.80 Å). O2 and O3 have 1 Cu at 1.95 to 1.99 Å, 3 Dy at 2.27 to 2.35 Å and 2 Ba at 2.92 to 3.21 Å. The shortest Ba–Cu distance is 3.24 Å, Dy–Dy 3.25 Å, Ba–Dy 3.50 Å and Ba–Ba 3.75 Å.", "DFT ends in this structure both from the starting structure and from a learned potential's guess. Those two relaxations were in r²SCAN, from whose result HSEsol went on.", "Formation energy: −2.943 eV per atom, from bcc Ba (space group Im-3m), hcp Dy (space group P6_3/mmc, with weak antiferromagnetic 5d moments in HSEsol), fcc Cu (space group Fm-3m) and O₂ molecules.", "Magnetism: antiferromagnetic, with no net moment. Spins are opposed in half of the Cu–Cu pairs at 5.00 Å and in all at 5.60 Å. The spins form alternating (011) layers, 4.4 Å apart. The moments within atomic spheres, whose radii are about 0.4 of each atom's shortest bond and so grow with it, are Cu ±0.70, O2 ±0.07, O3 ±0.08 μB. Dy's 4f moment is left out, since its 4f electrons are held in the core. r²SCAN searched the magnetic orders from 14 collinear starts, and its best with opposed spins was then relaxed in HSEsol, as were parallel spins. In HSEsol it lies 8.7 meV per Cu below them. The hybrid's coarser k-mesh shifts r²SCAN's own difference between the two by 9 meV per Cu, and may shift the hybrid's by much of that. So that difference isn't given as the energy between orders. In r²SCAN itself, the best order with opposed spins lies 10.3 meV per Cu below parallel spins.", "r²SCAN had relaxed the crystal to 13.62 Å³ per atom.", "Band gap (HSEsol): 3.68 eV, direct. That is in the zone of the magnetic cell, which is twice as large as the crystal's primitive cell and folds its bands. On this structure r²SCAN's gap is 1.62 eV, and direct."]}, "run_times": {"this_calculation": ["The learned potential PET-OMat, first guess at the structure, which DFT may not use (36 atoms): 8 s on 4 vCPUs (Intel Xeon).", "Our DFT code, r²SCAN single point, 20 runs (spin-polarised): from 13 s (36 atoms, 18 k-points, light settings) to 2.2 min (72 atoms, 48 k-points) on 16 vCPUs, summing to 13 min.", "Our DFT code, r²SCAN single point, 7 runs (36 atoms): from 15 s (18 k-points, light settings) to 40 s (18 k-points, spin-polarised, light settings) on 4 vCPUs (AMD EPYC), summing to 3.1 min.", "Our DFT code, r²SCAN relaxation, 2 runs (36 atoms, spin-polarised, 5 steps): 28 s (24 k-points) and 67 s (40 k-points) on 16 vCPUs.", "Our DFT code, HSEsol single point, 2 runs (72 atoms, 3 k-points, spin-polarised): 6.0 to 6.1 min each on 32 vCPUs.", "Our DFT code, HSEsol single point, 2 runs (36 atoms, 6 k-points, spin-polarised): 4.0 to 4.2 min each on 16 vCPUs.", "Our DFT code, PBEsol+U single point, 2 runs (72 atoms, 4 k-points, spin-polarised): 28 to 37 s each on 16 vCPUs.", "Our DFT code, PBEsol+U single point, 2 runs (36 atoms, 6 k-points, spin-polarised): 22 to 24 s each on 4 vCPUs (AMD EPYC).", "Our DFT code, PBEsol+U search for the lowest filling of the orbitals, 2 runs (spin-polarised, light settings): 18 s (36 atoms, 6 k-points) and 48 s (72 atoms, 4 k-points) on 4 vCPUs (AMD EPYC).", "Our DFT code, HSEsol relaxation (72 atoms, 3 k-points, spin-polarised, 7 steps): 23 min on 32 vCPUs (AMD EPYC).", "Our DFT code, HSEsol relaxation (36 atoms, 6 k-points, spin-polarised, 7 steps): 39 min on 16 vCPUs (Intel Xeon).", "Our DFT code, r²SCAN single point with band energies, 3 runs (72 atoms, 48 k-points, spin-polarised): from 94 s (bands at 24 k-points) to 2.6 min (bands at 55 k-points) on 16 vCPUs (AMD EPYC), summing to 5.9 min.", "Our DFT code, HSEsol single point with band energies (72 atoms, 4 k-points, bands at 3 k-points, spin-polarised): 20 min on 32 vCPUs (Intel Xeon).", "Together these used 48 vCPU-hours."]}}